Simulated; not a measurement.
{"formula": "As2Se3", "space_group": "P2_1/c", "property": "large polarons", "method": {"name": "r²SCAN+rVV10, by Fröhlich's model and Feynman's solution of it, from the band masses, the Born charges and the vibrations at Γ, with the response to a field in r²SCAN", "program": "dft", "known_error": "In our tests on six simple semiconductors and halides, the electrons' coupling lay within 20% of the value that follows from measurements in five (listed by Devreese, arXiv:cond-mat/0004497) and was half of it in CuCl (whose measured phonon we took from memory), and holes, edges of d or f bands and compounds of Pb, Bi or Po weren't tested."}, "notes": ["Spin–orbit coupling is left out. Where the edge is made of the p, d or f levels of As or Se, it can change a mass severalfold, and the other values change with the mass.", "Masses are in electron masses, at the polar phonons' energy from each band edge, and α is the Fröhlich coupling. The model leaves out short-range forces, which can trap a carrier whatever its α.", "Here k is in the reciprocal vectors of the cell that is given.", "The remaining notes are on the crystal's structure and ground state.", "The gap in r²SCAN+rVV10 is typically 20 to 30% too narrow, by our tests."], "caution": "Some of these results are doubtful; see the notes after them.", "values": {"electron_frohlich_coupling": 0.535, "electron_polaron_binding_meV": 12, "electron_polaron_mass_m_e": 0.79, "hole_frohlich_coupling": 0.628, "hole_polaron_binding_meV": 13, "hole_polaron_mass_m_e": 0.93, "mean_longitudinal_polar_phonon_meV": 22}, "structure": {"cell": {"a": 4.327, "b": 10.003, "c": 12.799, "beta": 109.23}, "sites": [["As", "4e", 0.1073, 0.1756, 0.4892], ["As", "4e", 0.3739, 0.1972, 0.7646], ["Se", "4e", 0.1292, 0.6195, 0.5972], ["Se", "4e", 0.3163, 0.0914, 0.3468], ["Se", "4e", 0.441, 0.7022, 0.3782]], "relaxed_in": "r²SCAN+rVV10", "starting_structure": "a measured one from the Crystallography Open Database"}, "ground_state": {"method": "r²SCAN+rVV10", "program": "dft", "energy_above_hull_meV_per_atom": 0, "magnetic_order": "none"}, "notes_on_the_results": {"notes": ["ε∞ is 9.06 and ε₀ is 11.5, and 1/ε∞ − 1/ε₀, as a mean over directions, is 0.0218. The longitudinal polar modes that screen most lie between 12 and 30 meV.", "Electrons, at a point near k = (0.12, 0.3, −0.37): the conductivity mass is 0.71, and α uses ⟨√m⟩² = 0.85. Summed over the polar modes, α is 0.53, and with a mean phonon of 21 meV the length √(ħ/2mω) is 14.4 Å. The polaron is bound by 11.6 meV, and its mass is 0.79. With the band's anisotropy, the coupling is taken to add to the polaron's mass as α = 0.63 would in a round band. By direction and band, the masses run from about 0.34 to 2.1 or more, so one mass stands for them only roughly.", "Holes, at the zone-boundary point k = (0.5, 0, 0): the conductivity mass is 0.78, and α uses ⟨√m⟩² = 1.1. Summed over the polar modes, α is 0.63, and with a mean phonon of 21 meV the length √(ħ/2mω) is 12.6 Å. The polaron is bound by 13.3 meV, and its mass is 0.93. With the band's anisotropy, the coupling is taken to add to the polaron's mass as α = 0.98 would in a round band. By direction and band, the masses run from about 0.32 to 10 or more, so one mass stands for them only roughly.", "The lowest vibration at Γ, at 20 cm⁻¹, is too near zero to tell whether the crystal would distort.", "With so narrow a calculated gap, ε∞ and a light band's mass can be far off, and the polarons' values with them."]}, "run_times": {"this_property": ["r²SCAN+rVV10 finite-difference Γ-point phonons with their ground state (20 atoms, 45 k-points): 32 min on 16 vCPUs (Intel Xeon).", "r²SCAN DFPT permittivity and Born charges with their ground state (20 atoms, 45 k-points, 96-point k-mesh for the field's response in a reduced basis): 8.3 min on 16 vCPUs (AMD EPYC).", "r²SCAN+rVV10 single point with band energies, 2 runs (20 atoms, 20 k-points): 36 s (bands at 105 k-points) and 1.9 min (bands at 393 k-points) on 16 vCPUs (AMD EPYC).", "r²SCAN+rVV10 single point with band energies (20 atoms, 20 k-points, bands at 1 k-point): 25 s on 4 vCPUs (Intel Xeon).", "Together these used 12 vCPU-hours."]}}